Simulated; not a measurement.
{"formula": "Nb2MoCu", "space_group": "P4/mmm", "property": "relaxed structure and formation energy", "method": {"name": "r²SCAN", "program": "dft", "known_error": "On alloys and other crystals with few anions or none in our tests, it missed measured formation enthalpies by 0.05 eV per atom and volumes by 1.5% on average. Its competing phases and elements may have used any of our builds. Put on one zero, their energies agreed within 0.13 meV per atom in nine of ten, but about one magnetic run in fifty ended in another state."}, "notes": ["A learned potential took the relaxation's first steps, and DFT finished it. No distortion of lower symmetry was looked for, except any that an order of spins or orbitals brings, so the crystal may be unstable against one.", "The hull is built from a list of measured and predicted phases of these elements, in the same method. Most of those were relaxed by a learned potential and then loosely by DFT, which in a few left the potential's cell as it was.", "In our tests the cohesive energies of 22 transition metals missed by 0.4 eV per atom on average, and a compound carries its elements' errors in proportion.", "The states at the Fermi level are averaged over about 0.1 eV.", "The formation energy is relative to bcc Nb, bcc Mo and fcc Cu.", "Our list of phases has no other structure of this formula, so none was compared."], "values": {"formation_energy_eV_per_atom": 0.008, "energy_above_hull_meV_per_atom": 88, "cohesive_energy_eV_per_atom": 5.59, "band_gap_eV": 0.0, "states_at_fermi_level_per_eV_per_atom": 0.9, "unenhanced_sommerfeld_coefficient_mJ_per_K2_per_mol_of_atoms": 2.12, "density_g_per_cm3": 9.03, "volume_Å3_per_atom": 15.87, "magnetic_order": "none", "dimensions_of_bonding": 3, "is_polar": false, "nearest_neighbours_Å": {"Nb–Cu": 2.74, "Nb–Mo": 2.75}, "neighbours": {"Nb": "4 Cu at 2.74 Å, 4 Mo at 2.75 Å and 6 Nb (1 at 2.97, 1 at 3.02 and 4 at 3.26 Å)", "Mo": "8 Nb at 2.75 Å, 2 Cu at 2.99 Å and 4 Mo at 3.26 Å", "Cu": "8 Nb at 2.74 Å and 2 Mo at 2.99 Å"}, "shortest_distances_of_other_pairs_Å": {"Cu–Cu": 3.26}, "lowest_mixture_of_other_formulas": [{"formula": "Nb3Mo2", "space_group": "I4/mmm", "share_of_atoms": 0.625, "formation_energy_eV_per_atom": -0.117, "structure_is_from": "Alexandria"}, {"formula": "NbCu2", "space_group": "P6/mmm", "share_of_atoms": 0.375, "formation_energy_eV_per_atom": -0.02, "structure_is_by_analogy": true}], "energy_above_that_mixture_meV_per_atom": 88}, "structure": {"cell": {"a": 3.258, "c": 5.982}, "sites": [["Nb", "2g", 0, 0, 0.252], ["Mo", "1c", 0.5, 0.5, 0], ["Cu", "1d", 0.5, 0.5, 0.5]], "relaxed_in": "r²SCAN", "before_relaxation": {"source": "a calculated one from the Alexandria database", "space_group": "P4/mmm", "cell": {"a": 3.284, "c": 6.01}, "sites": [["Nb", "2g", 0, 0, 0.253], ["Mo", "1c", 0.5, 0.5, 0], ["Cu", "1d", 0.5, 0.5, 0.5]]}}, "notes_on_the_results": {"notes": ["No lower state came from starting with parallel or opposed spins."]}, "run_times": {"relaxation_and_ground_state": ["The learned potential PET-MAD, first guess at the structure, which DFT may not use (4 atoms): 11 s on 4 vCPUs (Intel Xeon).", "r²SCAN single point, 16 runs: from 4 s (4 atoms, 486 k-points, spin-polarised, light settings) to 21 s (8 atoms, 243 k-points, spin-polarised, light settings) on 4 vCPUs, summing to 2.8 min.", "r²SCAN relaxation (4 atoms, 576 k-points, 5 steps): 12 s on 4 vCPUs (AMD EPYC).", "r²SCAN relaxation (4 atoms, 3,200 k-points, 5 steps): 12 s on 16 vCPUs (AMD EPYC).", "r²SCAN single point with band energies (4 atoms, 720 k-points, bands at 306 k-points): 10 s on 4 vCPUs (AMD EPYC).", "Together these used 17 vCPU-minutes."]}}